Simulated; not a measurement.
{"formula": "CsAcMo2O7", "space_group": "P4/mmm", "property": "orbital make-up of the electronic states", "method": {"name": "r²SCAN+U (U = 2.7 eV on Mo), with Löwdin's projections of the states", "program": "our DFT code", "known_error": "In our tests on eleven compounds of Cr to Ni, VASP's U, which acts on other orbitals than our DFT code's, gave the d states 1 to 9 points more of the valence edge, in one made the lowest empty state another band's, and moved the d states' centre up by up to 0.4 eV and the anion's p down by up to 0.6 in the five where those were compared, while another choice of orbitals often changes a share by 10 to 60% of itself."}, "notes": ["Our DFT code projects the states on free atoms' orbitals, made orthogonal by Löwdin's method, and our own script averages over energy, so counts and shares are approximate.", "A shell's centre is the mean energy of the middle 80% of its filled states, over all its element's atoms, and its marks are the means around their 10% and 90% points. Its count includes its share of the bonds, so a formally empty shell has one too.", "What a shell has below the lowest energy that is counted, as in the 2s bands of N, O and F, is left out, so its count can be short.", "Energies are from the valence-band top, and states are counted down to −12 eV, or −17 for Cs 5p. A shell may have gaps between its marks, so its centre is a mean and needn't be a level. Weight in a distant band can pull a mark far out, and the centre too.", "The U lowers the filled states of the shell that it acts on and raises the empty ones, so these figures depend on its size.", "The shares of the highest filled and the lowest empty state are means over any states that are degenerate with them. Those within 0.3 eV can differ, since a flatter band nearby can outweigh that state.", "The rest of the states lies in shells that aren't named, such as most elements' outer s, or in no orbital, as between the atoms. Most metals' empty p shells aren't projected on, so their neighbours' counts and shares take in part of that weight.", "The empty d shell of Cs isn't projected on, so the other atoms' shares take in part of that weight.", "The d shell of Ac is wide enough to take in part of the neighbours' states, so its weight in the filled states can be too high.", "The f shell of Ac is empty in the free atom, so its count is mixed in from other states, and its weight in the filled states depends much on the projection.", "These states are calculated without spin–orbit coupling, which would split Cs 5p.", "The remaining notes are on the crystal's structure and ground state.", "The gap in r²SCAN+U may be too narrow, but a U on Mo or W can also open a gap in a crystal that is really a metal.", "r²SCAN+U can choose the wrong magnetic order, or give one to a crystal that really has none.", "A U can give moments to a compound with one d electron that really has none, as it does the metal SrVO₃, and VO₂, whose ions really pair."], "caution": "The crystal's structure or ground state is in some doubt; see the notes after the results.", "structure": {"cell": {"a": 3.966, "c": 10.848}, "sites": [["Cs", "1a", 0, 0, 0], ["Ac", "1b", 0, 0, 0.5], ["Mo", "2h", 0.5, 0.5, 0.2995], ["O", "1d", 0.5, 0.5, 0.5], ["O", "2h", 0.5, 0.5, 0.1404], ["O", "4i", 0, 0.5, 0.3317]], "relaxed_in": "r²SCAN+U (U = 2.7 eV on Mo)", "starting_structure": "a calculated one from the Alexandria database"}, "values": {"filled_shells": {"Cs 5p": {"electrons_per_atom": 5.9, "centre_eV": -8.62, "lower_mark_eV": -9.1, "upper_mark_eV": -7.7}, "Ac 6d": {"electrons_per_atom": 1.0, "centre_eV": -4.22, "lower_mark_eV": -6.4, "upper_mark_eV": -2.1}, "Ac 5f": {"electrons_per_atom": 0.4, "centre_eV": -3.76, "lower_mark_eV": -6.3, "upper_mark_eV": -2.0}, "Mo 4d": {"electrons_per_atom": 3.5, "centre_eV": -5.13, "lower_mark_eV": -6.6, "upper_mark_eV": -1.0}, "O 2p": {"electrons_per_atom": 4.8, "centre_eV": -4.01, "lower_mark_eV": -6.3, "upper_mark_eV": -2.2}}, "shares_within_0.3_eV_of_the_valence_band_top_percent": {"Mo 4d": 47, "O 2p": 47, "Ac 6d": 2, "Ac 5f": 1, "the rest": 2}, "shares_within_0.3_eV_of_the_conduction_band_bottom_percent": {"Mo 4d": 66, "O 2p": 26, "Ac 6d": 1, "the rest": 7}, "shares_of_the_highest_filled_state_percent": {"Mo 4d": 47, "O 2p": 47, "Ac 6d": 3, "Ac 5f": 1, "the rest": 1}, "shares_of_the_lowest_empty_state_percent": {"Mo 4d": 70, "O 2p": 24, "the rest": 6}}, "ground_state": {"method": "r²SCAN+U", "program": "our DFT code", "energy_above_hull_meV_per_atom": 0, "magnetic_order": "antiferromagnetic"}, "notes_on_the_results": {"notes": ["The highest energy at which Cs 5p holds most of the states is −7.97 eV, and the next band begins 1.05 eV above that.", "The remaining notes are on the crystal's structure and ground state.", "The electrons with a U may settle in several states, and this is the lowest that a search found in this cell."]}, "run_times": {"this_property": ["Our DFT code, r²SCAN+U single point with density of states (22 atoms, 5×5×5 k-mesh, 10×10×10 k-mesh for the density of states, spin-polarised): 49 s on 16 vCPUs (Intel Xeon)."]}}